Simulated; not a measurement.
{"formula": "Ca4Al6WO16", "space_group": "I-4", "property": "effective masses", "method": {"name": "r²SCAN without spin–orbit coupling or phonons, as the bare bands' conductivity masses, averaged over each edge's carriers at 300 K", "program": "The DFT code and BoltzTraP2 26.3.1", "known_error": "We have no test on bands as narrow as its holes', whose masses depend strongly on the functional, and whose real carriers often hop as small polarons, while in our tests the electrons' masses of 12 semiconductors were 8% off HSE06's."}, "notes": ["A carrier's mass is the harmonic mean over directions.", "The distance to the next band is the least at one k-point, among the states within 0.1 eV of the edge.", "The remaining notes are on the crystal's structure and ground state.", "In a wide-gap oxide of Ti, V, Nb, Ta, Mo or W, the gap in r²SCAN is typically 0 to 15% below the measured edge of absorption, by our tests."], "structure": {"cell": {"a": 9.249, "c": 9.456}, "sites": [["Ca", "8g", 0.2137, 0.2494, 0.0164], ["Al", "2a", 0, 0, 0], ["Al", "2b", 0, 0, 0.5], ["Al", "8g", 0.0158, 0.2476, 0.7437], ["W", "2c", 0, 0.5, 0.25], ["O", "8g", 0.0153, 0.8434, 0.9024], ["O", "8g", 0.0209, 0.3448, 0.1412], ["O", "8g", 0.0688, 0.1496, 0.5942], ["O", "8g", 0.1484, 0.667, 0.7081]], "relaxed_in": "r²SCAN", "starting_structure": "a calculated one from the Alexandria database"}, "values": {"electron_mass_mₑ": 0.56, "electron_masses_by_direction_mₑ": {"in the ab plane": 0.56, "along c": 0.55}, "electron_density_of_states_mass_mₑ": 0.55, "effective_density_of_conduction_states_at_300_K_per_cm3": 1e+19, "conduction_bottom_at": "Γ", "distance_to_the_next_conduction_band_eV": 0.26, "hole_mass_mₑ": 8.5, "hole_masses_by_direction_mₑ": {"in the ab plane": 8.7, "along c": 8.2}, "hole_density_of_states_mass_mₑ": 8.5, "effective_density_of_valence_states_at_300_K_per_cm3": 6.3e+20, "valence_top_at": "Γ", "distance_to_the_next_valence_band_eV": 0.05}, "ground_state": {"method": "r²SCAN", "program": "dft", "energy_above_hull_meV_per_atom": 35, "magnetic_order": "none"}, "run_times": {"this_property": ["r²SCAN single point with band energies, 5 runs (27 atoms, 3×3×3 k-mesh): from 14 s (bands at 21 k-points) to 58 s (bands at 320 k-points) on 16 vCPUs (AMD EPYC), summing to 3.0 min.", "BoltzTraP2, band interpolation and Boltzmann transport (27 atoms, 9 bands, 255 irreducible k-points): 5 s on 4 vCPUs (AMD EPYC).", "Together these used 49 vCPU-minutes."]}}